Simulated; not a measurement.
{"formula": "LaMgSi", "space_group": "P4/nmm", "property": "magnetic moments under pressure", "method": {"name": "r²SCAN, from cells of slightly less and more volume with the shape and atoms relaxed, at 0 K", "program": "dft", "known_error": "In our tests of r²SCAN on three strongly magnetic metals, the net moment's fall with pressure was within 12% of the measured one in two of them, but three times too small in YFe₂, and in 29 crystals whose d ln m/d ln V was 1 or more, another meta-GGA found no magnetic order in half, and typically differed by a factor of two in the rest."}, "notes": ["The remaining notes are on the crystal's structure and ground state.", "r²SCAN can give a metal moments that are too large, or that the real one lacks, and can choose the wrong order."], "values": {"log_moment_slope_with_log_volume": 0.65, "hydrostatic_bulk_modulus_GPa": 62.0}, "structure": {"origin_choice": 2, "cell": {"a": 4.348, "c": 7.738}, "sites": [["La", "2c", 0.25, 0.25, 0.3524], ["Mg", "2a", 0.75, 0.25, 0], ["Si", "2c", 0.25, 0.25, 0.7759]], "relaxed_in": "r²SCAN", "starting_structure": "a calculated one from the Alexandria database"}, "ground_state": {"method": "r²SCAN", "program": "dft", "energy_above_hull_meV_per_atom": 26, "magnetic_order": "ferromagnetic"}, "notes_on_the_results": {"notes": ["With 2% less and more volume (steps of 0.02 in ln V), and the shape and atoms relaxed, in the same magnetic order, the pressure changes by +1.29 and −1.19 GPa, which is a bulk modulus of 62.0 GPa. Each 1% of volume changes a by 0.32% and c by 0.37%.", "The integral of the spin density's size, which is 0.31 μB per atom, changes by −1.30% when squeezed and by +1.31% when stretched, so d ln m/d ln V is 0.65. The net moment changes by −0.007 and +0.007 μB per formula unit."]}, "run_times": {"this_property": ["r²SCAN relaxation in a fixed cell, 5 runs (6 atoms, 576 k-points, spin-polarised): from 8 s (1 step) to 16 s (3 steps) on 16 vCPUs, summing to 62 s."]}}